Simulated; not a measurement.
{"property": "hyperfine couplings of a paramagnetic defect, as ESR and ENDOR would see them", "host": "Hf₀.₅Zr₀.₅O₂ in hafnia's polar orthorhombic form, with Hf and Zr in alternate (001) planes", "formula": "HfZrO4", "defect": "N on a site of O next to Si on a site of Hf", "symbol": "N_O–Si_Hf", "charge": 0, "spin_S": "1/2", "lies_on": "site 2 of O's 4 kinds (2 Hf and 1 Zr at a mean 2.11 Å in the crystal)", "method": "Every coupling is calculated by DFT, and not measured, in the plane-wave PAW program VASP 6.6.1 (a patched build), with the tensors as in Szász, Hornos, Marsman and Gali (Phys. Rev. B 88, 075202). Each is under its method's name: the screened hybrid HSE06; DD-PBE0, an unscreened hybrid with a share of 1/ε∞ = 0.205 of exact exchange (with ε∞ from r²SCAN in our DFT code); the meta-GGA r²SCAN; or the GGA PBEsol. With less exact exchange a trapped carrier tends to spread further. The cell has 144 sites, on r²SCAN's lattice from our DFT code, with the Γ point alone, a cutoff of 400 eV and the PAW files Hf_sv, N, O, Si_GW and Zr_sv_GW. The starting structure and the spin came from an earlier search over sites, shapes and spins, in r²SCAN and HSE06 in our DFT code. HSE06 relaxed it at that spin, aiming at forces under 0.05 eV/Å. Each method was then made self-consistent at that one structure and spin, from HSE06's orbitals. The contact term includes VASP's perturbative term for the core's polarisation at N and O, which VASP finds with a GGA's potential in every method. It leaves out the frozen core's polarisation at Hf, Si and Zr. No quadrupole coupling is given for Hf, as the field gradient there depends too much on the PAW file or on spin–orbit coupling. The calculation is scalar-relativistic, with no spin–orbit coupling, and so has no g shift and no orbital term. It has no vibrations either. Nuclear spins, moments and abundances are from EasySpin's table, after Stone (IAEA INDC(NDS)-0658 and 0650).", "lab_check": "For nuclei other than transition-metal guests' own, the method passed its check against 73 measured couplings of 45 centres: HSE06's median error in a coupling's size was 7%, with 65 within 30%. DD-PBE0's was 7%, r²SCAN's 10% and PBEsol's 19%. HSE06's median error in 16 measured quadrupole couplings' sizes was 8%, and 58 of 71 centres had the point group of their source's model. Signs weren't checked, and many of the measured values were read from abstracts or from others' tables. Another 8 measured centres have no finished calculation.", "known_error": "In tests in HSE06 on a few centres, the largest coupling of the atom with the most spin changed by up to 7% in a cell twice as large (5 centres, in SiC, AlN, Si₃N₄ and HfO₂), by up to 3% with a higher cutoff and finer grids (9 centres), and by under 1% when relaxed further (10). In the first two of those tests, weaker couplings changed by up to 11% and 6%. All of those were at the Γ point. For five more centres in smaller cells of InGaZnO₄, In₂O₃ and ZnO, three of them at a mean-value point, the higher cutoff and finer grids changed none by over 4%. In narrower gaps the spin reaches further, and the errors are larger: for Se⁺ in Si, in PBEsol, 512 sites on a mesh changed the nearest Si's coupling by about 20%, and a weaker one by over a factor of two. Each PAW file was tested on a few small radicals or free ions, against all-electron X2C in PySCF in the same functional, with the coupling's operator by our own code. Each isotope below has VASP's error in a for the worst test with s-like spin, and for the worst with pure p or d spin, whose a comes from polarisation alone, where there was such a test. Those errors are percentages of the all-electron HSE06 value, and a positive one lies on the side away from zero. With p or d spin, much of r²SCAN's and PBEsol's difference from HSE06 in a is this error in the core's treatment, so b and the atoms' spins compare the functionals more fairly. The field gradients weren't tested in that way. Quadrupole couplings of B, Zn, Ga, Ge and In may be somewhat off. Searching 61 defects again, with three times the random moves, found a lower state at 7 of their 183 stable charges (4%).", "definitions": "Couplings are for H = S·A·I, with the state's whole spin S, and include the sign of the isotope's magnetic moment. The isotropic part a is the contact term. The axial part b is half of the dipolar principal value of largest size, so an axial tensor has a + 2b along its axis and a − b across it. At g = 2, 28.0 MHz splits a line by 1 mT. Vzz is the electric field gradient's principal value of largest size, and η is |Vxx − Vyy|/|Vzz|. In the methods other than HSE06, b and Vzz are from the principal values whose axes lie nearest to HSE06's. An atom's spin is the net spin, in electrons, of all the space that is nearer to it than to any other atom, so a vacancy's is shared among its neighbours. The parts by angular momentum are those within its PAW sphere, which misses much of a diffuse orbital and can take in some of a neighbour's. Places are in Å from the defect's middle. They and the axes are in the Cartesian frame of the primitive cell below. A small v is a vacancy.", "notes": ["In the search this charge was never the lowest, at any Fermi level in the gap, so it would be seen only out of equilibrium, as after light or irradiation.", "A small a of Zr is rough, and wasn't used in finding the point group. The couplings were calculated with VASP's fine grid doubled. "], "structure_in_HSE06": {"in_words": "One N lies 0.35 Å from a 3-fold site of O, with 1 Si at 1.83 Å, 1 Hf at 2.25 Å, 1 Zr at 2.32 Å and 6 O at 2.40 to 2.91 Å. One Si lies 0.60 Å from a 7-fold site of Hf, with 4 O at 1.68 to 1.98 Å and 1 N at 1.83 Å. Those two atoms are 1.83 Å apart.", "atoms_as_element_x_y_z_spin": ["N 0.71 0.27 -0.51 0.85", "Si -0.71 -0.27 0.51 -0.01", "O -0.32 0.43 1.99 0.00", "O -1.60 0.91 -0.37 0.07", "O -1.98 -1.37 1.09 0.00", "O 0.44 -1.75 1.17 0.02", "Hf 1.85 2.13 0.04 0.00", "Zr 1.45 -0.66 -2.50 -0.01", "O 0.45 -2.22 -1.40 0.00", "O 0.28 3.06 -1.22 0.02", "O -0.26 0.40 -3.25 0.01", "O 3.51 1.08 -0.69 0.01", "O 2.93 -1.54 -1.22 0.02"]}, "spin_on_all_atoms_by_element": {"HSE06": {"Hf": 0.0, "N": 0.85, "O": 0.17, "Si": -0.01, "Zr": -0.01}, "DD-PBE0": {"Hf": 0.0, "N": 0.84, "O": 0.18, "Si": -0.01, "Zr": -0.01}, "r²SCAN": {"Hf": 0.0, "N": 0.83, "O": 0.19, "Si": -0.01, "Zr": -0.01}, "PBEsol": {"Hf": 0.01, "N": 0.76, "O": 0.24, "Si": -0.01, "Zr": 0.0}}, "isotopes": {"¹⁴N": {"I": "1", "γ/2π_MHz/T": 3.078, "Q_barn": 0.02044, "natural_abundance_percent": 99.632, "tests_on_radicals": {"with s-like spin": {"all_electron_a_in_HSE06_MHz": 127, "VASP's_error_percent": {"HSE06": 2, "r²SCAN": 13, "PBEsol": 5}}, "with pure p spin": {"all_electron_a_in_HSE06_MHz": 26.2, "VASP's_error_percent": {"HSE06": 6, "r²SCAN": 67, "PBEsol": 22}}, "VASP's_error_in_b_in_HSE06_percent": 3}}, "²⁹Si": {"I": "1/2", "γ/2π_MHz/T": -8.465, "natural_abundance_percent": 4.6832, "tests_on_radicals": {"with s-like spin": {"all_electron_a_in_HSE06_MHz": -416, "VASP's_error_percent": {"HSE06": 1, "r²SCAN": -5, "PBEsol": 2}}, "with pure p spin": {"all_electron_a_in_HSE06_MHz": -145, "VASP's_error_percent": {"HSE06": 3, "r²SCAN": -15, "PBEsol": 8}}, "VASP's_error_in_b_in_HSE06_percent": -1}}, "¹⁷O": {"I": "5/2", "γ/2π_MHz/T": -5.774, "Q_barn": -0.0256, "natural_abundance_percent": 0.038, "tests_on_radicals": {"with s-like spin": {"all_electron_a_in_HSE06_MHz": -275, "VASP's_error_percent": {"HSE06": 3, "r²SCAN": 15, "PBEsol": 6}}, "with pure p spin": {"all_electron_a_in_HSE06_MHz": -58.8, "VASP's_error_percent": {"HSE06": 5, "r²SCAN": 69, "PBEsol": 19}}, "VASP's_error_in_b_in_HSE06_percent": 2}}, "¹⁷⁷Hf": {"I": "7/2", "γ/2π_MHz/T": 1.728, "Q_barn": 3.37, "natural_abundance_percent": 18.6, "tests_on_radicals": {"with pure d spin": "none", "with s-like spin": {"all_electron_a_in_HSE06_MHz": 511, "VASP's_error_percent": {"HSE06": 10, "r²SCAN": 10, "PBEsol": 12}}, "VASP's_error_in_b_in_HSE06_percent": -7}}, "⁹¹Zr": {"I": "5/2", "γ/2π_MHz/T": -3.975, "Q_barn": -0.176, "natural_abundance_percent": 11.22, "tests_on_radicals": {"with pure d spin": {"all_electron_a_in_HSE06_MHz": 241, "VASP's_error_percent": {"HSE06": 16, "r²SCAN": 58}}, "with s-like spin": {"all_electron_a_in_HSE06_MHz": -255, "VASP's_error_percent": {"HSE06": -12, "r²SCAN": -9, "PBEsol": -10}}, "VASP's_error_in_b_in_HSE06_percent": 0}}}, "about_the_shells": "No symmetry was imposed on the runs. The approximate point group has those of the crystal's operations that keep the nearby atoms within 0.07 Å (0.2 Å in a flexible network, if its bonds match), and the main spins and their couplings within 15%, in HSE06 or on a mesh if one was run. Spins and tensors are averaged over it, since the supercell and its k-point often have less symmetry than the defect. Where they split like nuclei by more than that, the group found is too low. A shell is the nuclei of one element that lie about as far from the defect's middle and whose principal values match within about 5% of the largest, by symmetry or by chance. Its values are their mean, and its place, neighbours and axis are those of one of them. Only the defect's own atoms, those with the most spin and the most strongly coupled are given, and none that lies nearly as close to the defect's image in the next cell. The values are for one frozen structure, whose spin can be gathered on fewer atoms than ESR finds. A real centre that hops or tunnels between like distortions shows their average, and one on another of the host's sites may differ.", "approximate_point_group": "C1", "shells": [{"nucleus": "¹⁴N", "count": 1, "role": "the defect's own and the one with the most spin in HSE06", "place_Å": "0.71 0.27 -0.51", "neighbours": "1 Si at 1.83 Å, 1 Hf at 2.25 Å and 1 Zr at 2.32 Å", "spin_on_each_atom": {"HSE06": 0.849, "DD-PBE0": 0.839, "r²SCAN": 0.832, "PBEsol": 0.763}, "spin_in_its_sphere_in_HSE06": {"s": 0.02, "p": 0.54}, "isotropic_a_MHz": {"HSE06": 25.8, "DD-PBE0": 24.2, "r²SCAN": 50.9, "PBEsol": 19.5}, "core's_part_of_a_in_HSE06_MHz": -39.4, "axial_b_MHz": {"HSE06": 38.6, "DD-PBE0": 38.3, "r²SCAN": 38.5, "PBEsol": 34.5}, "principal_values_in_HSE06_MHz": [103, -13.1, -12.5], "axis_of_b_in_HSE06": "0.68 -0.62 0.40", "quadrupole_coupling_eQVzz/h_MHz": {"HSE06": 4.91, "DD-PBE0": 4.88, "r²SCAN": 4.79, "PBEsol": 4.46}, "η_in_HSE06": 0.41}, {"nucleus": "²⁹Si", "count": 1, "role": "the defect's own", "place_Å": "-0.71 -0.27 0.51", "from_the_nearest_atom_with_the_most_spin_Å": 1.83, "neighbours": "4 O at 1.68 to 1.98 Å and 1 N at 1.83 Å", "spin_on_each_atom": {"HSE06": -0.011, "DD-PBE0": -0.011, "r²SCAN": -0.013, "PBEsol": -0.01}, "spin_in_its_sphere_in_HSE06": {"s": -0.005, "p": -0.008, "d": -0.001}, "isotropic_a_MHz": {"HSE06": 41.1, "DD-PBE0": 39.9, "r²SCAN": 41.3, "PBEsol": 38.4}, "axial_b_MHz": {"HSE06": 0.85, "DD-PBE0": 0.83, "r²SCAN": 0.86, "PBEsol": 0.84}, "principal_values_in_HSE06_MHz": [42.8, 41.0, 39.5]}, {"nucleus": "¹⁷O", "count": 1, "place_Å": "-1.60 0.90 -0.37", "from_the_nearest_atom_with_the_most_spin_Å": 2.4, "neighbours": "1 Si at 1.72 Å, 1 Hf at 2.18 Å and 1 Zr at 2.52 Å", "spin_on_each_atom": {"HSE06": 0.073, "DD-PBE0": 0.076, "r²SCAN": 0.081, "PBEsol": 0.103}, "spin_in_its_sphere_in_HSE06": {"s": 0.004, "p": 0.063}, "isotropic_a_MHz": {"HSE06": -32.5, "DD-PBE0": -31.6, "r²SCAN": -35.3, "PBEsol": -27.7}, "core's_part_of_a_in_HSE06_MHz": 10.3, "axial_b_MHz": {"HSE06": -12.8, "DD-PBE0": -13.3, "r²SCAN": -14.2, "PBEsol": -16.9}, "principal_values_in_HSE06_MHz": [-58.1, -19.9, -19.4], "axis_of_b_in_HSE06": "0.97 -0.01 -0.23", "quadrupole_coupling_eQVzz/h_MHz": {"HSE06": -3.95, "DD-PBE0": -3.88, "r²SCAN": -3.69, "PBEsol": -3.35}, "η_in_HSE06": 0.7}, {"nucleus": "¹⁷⁷Hf", "count": 1, "place_Å": "1.85 2.13 0.04", "from_the_nearest_atom_with_the_most_spin_Å": 2.25, "neighbours": "6 O at 2.10 to 2.22 Å and 1 N at 2.25 Å", "spin_on_each_atom": {"HSE06": -0.004, "DD-PBE0": -0.003, "r²SCAN": -0.005, "PBEsol": -0.001}, "spin_in_its_sphere_in_HSE06": {"s": -0.001, "p": -0.001, "d": -0.005}, "isotropic_a_MHz": {"HSE06": -21.0, "DD-PBE0": -20.1, "r²SCAN": -22.9, "PBEsol": -16.3}, "axial_b_MHz": {"HSE06": -0.69, "DD-PBE0": -0.65, "r²SCAN": -0.72, "PBEsol": -0.45}, "principal_values_in_HSE06_MHz": [-22.4, -20.7, -19.9], "axis_of_b_in_HSE06": "0.50 0.87 0.01"}, {"nucleus": "¹⁷O", "count": 1, "place_Å": "0.44 -1.75 1.17", "from_the_nearest_atom_with_the_most_spin_Å": 2.64, "neighbours": "1 Si at 1.98 Å, 2 Zr at 2.15 to 2.31 Å and 1 Hf at 2.18 Å", "spin_on_each_atom": {"HSE06": 0.023, "DD-PBE0": 0.023, "r²SCAN": 0.025, "PBEsol": 0.027}, "spin_in_its_sphere_in_HSE06": {"s": 0.001, "p": 0.018}, "isotropic_a_MHz": {"HSE06": -8.87, "DD-PBE0": -8.63, "r²SCAN": -9.76, "PBEsol": -7.22}, "core's_part_of_a_in_HSE06_MHz": 2.92, "axial_b_MHz": {"HSE06": -4.05, "DD-PBE0": -4.12, "r²SCAN": -4.39, "PBEsol": -4.48}, "principal_values_in_HSE06_MHz": [-17.0, -4.96, -4.7], "axis_of_b_in_HSE06": "0.34 0.75 -0.57", "quadrupole_coupling_eQVzz/h_MHz": {"HSE06": -1.77, "DD-PBE0": -1.76, "r²SCAN": -1.78, "PBEsol": -1.68}, "η_in_HSE06": 0.4}, {"nucleus": "⁹¹Zr", "count": 1, "place_Å": "1.45 -0.66 -2.50", "from_the_nearest_atom_with_the_most_spin_Å": 2.32, "neighbours": "6 O at 2.11 to 2.31 Å and 1 N at 2.32 Å", "spin_on_each_atom": {"HSE06": -0.008, "DD-PBE0": -0.007, "r²SCAN": -0.009, "PBEsol": -0.005}, "spin_in_its_sphere_in_HSE06": {"s": -0.003, "p": -0.001, "d": -0.007}, "isotropic_a_MHz": {"HSE06": 14.0, "DD-PBE0": 13.2, "r²SCAN": 14.5, "PBEsol": 12.2}, "axial_b_MHz": {"HSE06": 0.49, "DD-PBE0": 0.46, "r²SCAN": 0.51, "PBEsol": 0.32}, "principal_values_in_HSE06_MHz": [15.0, 13.7, 13.3], "axis_of_b_in_HSE06": "-0.45 0.68 0.58", "quadrupole_coupling_eQVzz/h_MHz": {"HSE06": -31.8, "DD-PBE0": -31.6, "r²SCAN": -31.2, "PBEsol": -30.0}, "η_in_HSE06": 0.72}, {"nucleus": "¹⁷O", "count": 1, "place_Å": "0.28 3.06 -1.23", "from_the_nearest_atom_with_the_most_spin_Å": 2.9, "neighbours": "2 Zr at 2.11 to 2.34 Å and 2 Hf at 2.15 to 2.22 Å", "spin_on_each_atom": {"HSE06": 0.016, "DD-PBE0": 0.017, "r²SCAN": 0.017, "PBEsol": 0.019}, "spin_in_its_sphere_in_HSE06": {"s": 0.001, "p": 0.013}, "isotropic_a_MHz": {"HSE06": -6.52, "DD-PBE0": -6.34, "r²SCAN": -7.41, "PBEsol": -5.46}, "core's_part_of_a_in_HSE06_MHz": 2.08, "axial_b_MHz": {"HSE06": -2.88, "DD-PBE0": -2.92, "r²SCAN": -3.11, "PBEsol": -3.15}, "principal_values_in_HSE06_MHz": [-12.3, -3.67, -3.62], "axis_of_b_in_HSE06": "-0.13 0.99 -0.11", "quadrupole_coupling_eQVzz/h_MHz": {"HSE06": -1.53, "DD-PBE0": -1.52, "r²SCAN": -1.58, "PBEsol": -1.48}, "η_in_HSE06": 0.3}, {"nucleus": "¹⁷O", "count": 1, "place_Å": "-0.26 0.40 -3.25", "from_the_nearest_atom_with_the_most_spin_Å": 2.91, "neighbours": "2 Zr at 2.01 to 2.15 Å and 1 Hf at 2.17 Å", "spin_on_each_atom": {"HSE06": 0.015, "DD-PBE0": 0.015, "r²SCAN": 0.016, "PBEsol": 0.018}, "spin_in_its_sphere_in_HSE06": {"s": 0.001, "p": 0.013}, "isotropic_a_MHz": {"HSE06": -6.02, "DD-PBE0": -5.9, "r²SCAN": -6.81, "PBEsol": -5.57}, "core's_part_of_a_in_HSE06_MHz": 2.03, "axial_b_MHz": {"HSE06": -2.75, "DD-PBE0": -2.8, "r²SCAN": -2.94, "PBEsol": -3.11}, "principal_values_in_HSE06_MHz": [-11.5, -3.32, -3.22], "axis_of_b_in_HSE06": "0.27 -0.06 0.96", "quadrupole_coupling_eQVzz/h_MHz": {"HSE06": 1.72, "DD-PBE0": 1.68, "r²SCAN": 1.57, "PBEsol": 1.46}, "η_in_HSE06": 0.96}], "agreement_between_methods": {"about": "Each is against HSE06. The overlap is 1 − Σ|s − s′|/Σ(|s| + |s′|) over all atoms, and is 1 where their spins are the same. The counts and the mean are over the shells above that have a principal value of 5 MHz or more in HSE06, and the mean is of the changes' sizes, in the principal value whose axis lies nearest to that of HSE06's largest. DD-PBE0 has nearly HSE06's share of exact exchange in this host, so their agreement is little test.", "DD-PBE0": {"overlap_of_the_atoms'_spins": 0.99, "shells_with_the_same_sign_of_a": "8 of 8", "same_strongest_shell": true, "mean_change_in_the_largest_principal_value_percent": 2}, "r²SCAN": {"overlap_of_the_atoms'_spins": 0.98, "shells_with_the_same_sign_of_a": "8 of 8", "same_strongest_shell": true, "mean_change_in_the_largest_principal_value_percent": 10}, "PBEsol": {"overlap_of_the_atoms'_spins": 0.92, "shells_with_the_same_sign_of_a": "8 of 8", "same_strongest_shell": true, "mean_change_in_the_largest_principal_value_percent": 9}}, "host_crystal": {"space_group": "Pc", "primitive_cell_Å": ["0.0000 5.0511 0.0000", "-0.0077 0.0000 5.0781", "5.2654 0.0000 -0.0080"], "supercell_matrix": [[-2, 1, -1], [1, -2, -1], [-1, -2, 1]], "nearest_image_Å": 12.5}, "run_times": ["a rough start in PBEsol or PBEsol+U, an HSE06 relaxation, and the couplings in HSE06 and then in the three other methods, in VASP (144 atoms): 13,967 s on 16 vCPUs (AMD EPYC)."]}